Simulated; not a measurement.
{"formula": "NaBaP3O9", "space_group": "P2_12_12_1", "property": "relaxed structure and ground state", "method": {"name": "revPBE", "program": "dft", "in_general": "The crystal is relaxed with density functional theory in a plane-wave PAW code, using revPBE, a GGA functional, with spin. DFT starts from a learned potential's guess (PET-MAD or PET-OMat) where that lies near the starting structure, and from the starting structure too where the guess goes far. A few collinear magnetic orders are tried wherever a moment survives, and the relaxation keeps the starting symmetry unless such an order lowers it. All this is at 0 K, for perfectly ordered crystals, without zero-point energy, spin–orbit coupling, a Hubbard U or long-range dispersion forces."}, "structure": {"cell": {"a": 6.026, "b": 11.44, "c": 12.656}, "sites": [["Na", "4a", 0.1025, 0.0198, 0.3633], ["Ba", "4a", 0.099, 0.3959, 0.4195], ["P", "4a", 0.0827, 0.2946, 0.685], ["P", "4a", 0.1096, 0.6507, 0.647], ["P", "4a", 0.1107, 0.9091, 0.6305], ["O", "4a", -0.0027, 0.0634, 0.9253], ["O", "4a", 0.0064, 0.9876, 0.5486], ["O", "4a", 0.0761, 0.1784, 0.7591], ["O", "4a", 0.0748, 0.3972, 0.7743], ["O", "4a", 0.1186, 0.7763, 0.5847], ["O", "4a", 0.1217, 0.7996, 0.8852], ["O", "4a", 0.1693, 0.0552, 0.177], ["O", "4a", 0.1714, 0.3758, 0.1991], ["O", "4a", 0.1966, 0.6999, 0.129]], "relaxed_in": "revPBE", "starting_structure": "a measured one from the Crystallography Open Database", "before_relaxation": {"space_group": "P2_12_12_1", "cell": {"a": 5.785, "b": 11.055, "c": 12.278}, "sites": [["Na", "4a", 0.1016, 0.0236, 0.3643], ["Ba", "4a", 0.0985, 0.392, 0.4193], ["P", "4a", 0.0905, 0.2992, 0.6863], ["P", "4a", 0.1043, 0.6526, 0.6424], ["P", "4a", 0.1152, 0.9134, 0.629], ["O", "4a", 0.0069, 0.0623, 0.9303], ["O", "4a", 0.0216, 0.9992, 0.5478], ["O", "4a", 0.0799, 0.1804, 0.7622], ["O", "4a", 0.085, 0.4043, 0.7769], ["O", "4a", 0.1114, 0.7794, 0.5791], ["O", "4a", 0.1168, 0.8027, 0.8846], ["O", "4a", 0.1548, 0.0595, 0.1807], ["O", "4a", 0.1622, 0.3703, 0.1937], ["O", "4a", 0.18, 0.6929, 0.1306]]}}, "values": {"volume_Å3_per_atom": 15.58, "density_g_per_cm3": 3.02, "formation_energy_eV_per_atom": -2.287, "band_gap_eV": 5.32, "least_direct_gap_eV": 5.32, "magnetic_order": "none"}, "measured": ["Measured at an unlisted temperature: a = 5.785 Å, b = 11.055 Å and c = 12.278 Å (Martin and Mitschler, Acta Crystallographica B 28, 2348, 1972; COD 2107409). The relaxed volume is 11.1% larger. In the measured cell, the relaxed fractional coordinates put every atom within 0.16 Å of its measured place."], "notes_on_the_results": {"notes": ["Relaxed NaBaP₃O₉: space group P2_12_12_1, 56 atoms in the primitive cell, 15.58 Å³ per atom, 3.02 g/cm³", "Neighbours: Na has 6 O at 2.42 to 2.74 Å [1 more O at 3.26 Å]. Ba has 8 O at 2.73 to 3.12 Å [1 more O at 3.58 Å]. P1, P2 and P3 have 4 O at 1.50 to 1.66 Å. O1, O2, O7 and O8 have 1 P at 1.50 to 1.51 Å, 1 Na at 2.42 to 2.71 Å and 1 Ba at 2.73 to 2.83 Å. O3, O4 and O5 have 2 P at 1.63 to 1.66 Å (126 to 130° apart). O6 and O9 have 1 P at 1.51 to 1.52 Å, 1 Na at 2.67 to 2.74 Å and 2 Ba at 2.83 to 3.12 Å.", "Formation energy: −2.287 eV per atom, from bcc Na (space group Im-3m), bcc Ba (space group Im-3m), black P (space group Cmce; measured enthalpies usually start from red P or else from white P, which lies higher) and O₂ molecules.", "Magnetism: no moments survive from a start with parallel spins.", "Band gap (revPBE): 5.32 eV, direct, at Γ."]}, "run_times": {"this_calculation": ["The learned potential PET-MAD, first guess at the structure, which DFT may not use (56 atoms): 19 s on 4 vCPUs (AMD EPYC).", "revPBE single point (56 atoms, 12 k-points, spin-polarised): 1.9 min on 4 vCPUs (AMD EPYC).", "revPBE single point (56 atoms, 54 k-points): 35 s on 16 vCPUs (Intel Xeon).", "revPBE relaxation (56 atoms, 12 k-points, 9 steps): 60 s on 16 vCPUs (Intel Xeon).", "revPBE single point with band energies, 2 runs (56 atoms, 12 k-points): 20 s (bands at 15 k-points) and 46 s (bands at 50 k-points) on 16 vCPUs (AMD EPYC).", "Together these used 52 vCPU-minutes."]}}